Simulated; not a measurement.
{"formula": "Na2CoAuH6", "space_group": "P-3m1", "property": "band gap", "method": {"name": "HSE06, without phonons or spin–orbit coupling, but for the values that name the coupling", "program": "dft", "known_error": "In our tests on eight compounds of Cr, Fe, Co or Ni without moments, HSE06's gap was always wider than the measured one, by 0.5 to 2.3 eV, about as much as it lay above plain r²SCAN's."}, "notes": ["If this gap lies between the filled and the empty d levels of Co, HSE06 may overstate it, since in pyrite it sets such levels over 1 eV farther apart than GW does (Zhang and Jiang, 2021, Front. Chem. 9, 747972).", "The change that spin–orbit coupling makes to the gap is from HSE06 made self-consistent with it.", "The remaining notes are on the crystal's structure and ground state.", "r²SCAN puts the magnetic metals Cr, Fe and Co too low in energy beside many of their compounds, so this crystal's energy above the hull may be too high."], "values": {"band_gap_eV": 2.02, "gap_type": "indirect", "valence_top_at": "A", "conduction_bottom_at": "L", "least_direct_gap_eV": 2.32, "least_direct_gap_at": "L", "band_gap_with_spin_orbit_eV": 1.82, "least_direct_gap_with_spin_orbit_eV": 2.22}, "structure": {"cell": {"a": 5.005, "c": 5.055}, "sites": [["Na", "2d", "1/3", "2/3", 0.187], ["Co", "1a", 0, 0, 0], ["Au", "1b", 0, 0, 0.5], ["H", "6i", 0.1482, 0.8518, 0.833]], "relaxed_in": "r²SCAN", "starting_structure": "a calculated one from the Alexandria database"}, "ground_state": {"method": "r²SCAN", "program": "dft", "energy_above_hull_meV_per_atom": 51, "band_gap_eV": 1.34, "band_gap_with_spin_orbit_eV": 1.13, "magnetic_order": "none"}, "run_times": {"this_property": ["HSE06 single point, 2 runs (10 atoms): 6 s (48 k-points) and 15 s (144 k-points) on 16 vCPUs.", "HSE06+SOC single point (10 atoms, 48 k-points): 43 s on 16 vCPUs (Intel Xeon).", "Together these used 17 vCPU-minutes."]}}